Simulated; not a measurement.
{"formula": "Cs2HfBr4Cl2", "space_group": "C2/m", "property": "relaxed structure and formation energy", "method": {"name": "r²SCAN+rVV10", "program": "dft"}, "notes": ["The values with spin–orbit coupling rest on a further run, with no atom moved. All the others leave it out.", "The hull is built from a list of measured and predicted phases of these elements, in the same method. Most of those were relaxed by a learned potential and then loosely by DFT, which in a few left the potential's cell as it was.", "In our tests the cohesive energies of 22 transition metals missed by 0.4 eV per atom on average, and a compound carries its elements' errors in proportion.", "The formation energy is relative to bcc Cs, hcp Hf, solid Br₂ and Cl₂ molecules.", "Our list of phases has no other structure of this formula, so none was compared.", "The gap of a halide in r²SCAN+rVV10 is typically 25 to 35% too narrow, by our tests."], "structure": {"cell": {"a": 12.824, "b": 7.514, "c": 6.15, "beta": 88.76}, "sites": [["Cs", "4i", 0.3317, 0, 0.2614], ["Hf", "2a", 0, 0, 0], ["Br", "8j", 0.0846, 0.2478, 0.2371], ["Cl", "4i", 0.1566, 0, 0.7663]], "relaxed_in": "r²SCAN+rVV10", "before_relaxation": {"source": "a calculated one from the Alexandria database", "space_group": "C2/m", "cell": {"a": 13.395, "b": 7.678, "c": 6.641, "beta": 95.26}, "sites": [["Cs", "4i", 0.3387, 0, 0.2354], ["Hf", "2a", 0, 0, 0], ["Br", "8j", 0.0868, 0.2435, 0.2356], ["Cl", "4i", 0.146, 0, 0.8035]]}}, "values": {"formation_energy_eV_per_atom": -2.071, "energy_above_hull_meV_per_atom": 18, "cohesive_energy_eV_per_atom": 3.94, "band_gap_eV": 3.71, "gap_is_direct": false, "least_direct_gap_eV": 3.74, "density_g_per_cm3": 4.68, "volume_Å3_per_atom": 32.92, "magnetic_order": "none", "formation_energy_with_spin_orbit_eV_per_atom": -2.068, "band_gap_with_spin_orbit_eV": 3.66, "least_direct_gap_with_spin_orbit_eV": 3.69, "dimensions_of_bonding": 3, "is_polar": false, "nearest_neighbours_Å": {"Hf–Cl": 2.44, "Hf–Br": 2.62, "Cs–Br": 3.68}, "neighbours": {"Cs": "8 Br at 3.68 to 3.79 Å and 4 Cl (2 at 3.76, 1 at 3.79 and 1 at 3.82 Å) [CsBr₈Cl₄ anticuboctahedron]", "Hf": "2 Cl at 2.44 Å and 4 Br at 2.62 Å [HfCl₂Br₄ octahedron]", "Br": "1 Hf at 2.62 Å and 4 Cs at 3.68 to 3.79 Å", "Cl": "1 Hf at 2.44 Å and 4 Cs (2 at 3.76, 1 at 3.79 and 1 at 3.82 Å)"}, "lowest_mixture_of_other_formulas": [{"formula": "Cs2HfBr6", "space_group": "Fm-3m", "share_of_atoms": 0.667, "formation_energy_eV_per_atom": -1.926, "structure_is_from": "the Materials Project"}, {"formula": "Cs2HfCl6", "space_group": "Fm-3m", "share_of_atoms": 0.333, "formation_energy_eV_per_atom": -2.414, "structure_is_from": "the Materials Project"}], "energy_above_that_mixture_meV_per_atom": 18}, "notes_on_the_results": {"notes": ["DFT reaches this structure both by itself and after a learned potential has taken the relaxation's first steps. No distortion of lower symmetry was looked for, except any that an order of spins or orbitals brings, so the crystal may be unstable against one.", "No moments survive from a start with parallel spins.", "The band gap is indirect, from a point near k = (0.8, 0, 0.3) to the zone-boundary point k = (1, 0, 0.5). At their nearest, the two edges' k-points lie 0.23 Å⁻¹ apart. The least direct gap lies at a point near k = (0.88, 0, −0.35). Here k is in the reciprocal axes of the conventional cell."], "on_the_method": {"known_error": "On compounds with a large volume per atom in our tests, it missed measured formation enthalpies by 0.06 eV per atom and volumes by 1.7% on average. Its competing phases and elements may have used any of our builds. Put on one zero, their energies agreed within 0.13 meV per atom in nine of ten, but about one magnetic run in fifty ended in another state."}}, "run_times": {"relaxation_and_ground_state": ["The learned potential PET-MAD, first guess at the structure, which DFT may not use (9 atoms): 22 s on 4 vCPUs (Intel Xeon).", "r²SCAN+rVV10 single point, 4 runs (9 atoms): from 12 s (24 k-points) to 20 s (30 k-points, spin-polarised) on 4 vCPUs (Intel Xeon), summing to 66 s.", "r²SCAN+rVV10 relaxation, 3 runs (9 atoms): from 11 s (24 k-points, 2 steps) to 28 s (30 k-points, 6 steps) on 4 vCPUs (Intel Xeon), summing to 64 s.", "r²SCAN+rVV10 single point with band energies (9 atoms, 30 k-points, bands at 79 k-points): 11 s on 16 vCPUs (Intel Xeon).", "r²SCAN+rVV10 single point with band energies, 2 runs (9 atoms, 30 k-points): 20 s (bands at 20 k-points) and 26 s (bands at 36 k-points) on 4 vCPUs (Intel Xeon).", "r²SCAN+rVV10+SOC single point with band energies (9 atoms, 24 k-points, bands at 13 k-points): 11 s on 16 vCPUs (Intel Xeon).", "Together these used 19 vCPU-minutes."]}}